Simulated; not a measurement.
{"formula": "Ag2BeSiSe4", "space_group": "I-4", "property": "effective masses", "method": {"name": "r²SCAN without spin–orbit coupling or phonons, as the bare bands' conductivity masses, averaged over each edge's carriers at 300 K", "program": "The DFT code and BoltzTraP2 26.3.1", "known_error": "In our tests against HSE06 with spin–orbit coupling, r²SCAN's mean masses were 8% off for the electrons of 12 semiconductors and 13% off for the holes of nine, which were mostly too light."}, "notes": ["A carrier's mass is the harmonic mean over directions.", "The distance to the next band is the least at one k-point, among the states within 0.1 eV of the edge.", "The remaining notes are on the crystal's structure and ground state.", "r²SCAN puts Cu's and Ag's filled d levels too high, so such a compound's gap is typically 0.6 to 1.1 eV too narrow, and can close."], "structure": {"cell": {"a": 5.907, "c": 10.242}, "sites": [["Ag", "2a", 0, 0, 0], ["Ag", "2c", 0, 0.5, 0.25], ["Be", "2b", 0, 0, 0.5], ["Si", "2d", 0, 0.5, 0.75], ["Se", "8g", 0.1946, 0.2483, 0.6218]], "relaxed_in": "r²SCAN", "starting_structure": "a calculated one from the Alexandria database"}, "values": {"electron_mass_mₑ": 0.18, "electron_masses_by_direction_mₑ": {"in the ab plane": 0.18, "along c": 0.18}, "electron_density_of_states_mass_mₑ": 0.18, "effective_density_of_conduction_states_at_300_K_per_cm3": 1.9e+18, "conduction_bottom_at": "Γ", "distance_to_the_next_conduction_band_eV": 0.64, "hole_mass_mₑ": 1.1, "hole_masses_by_direction_mₑ": {"in the ab plane": 0.96, "along c": 1.4}, "hole_density_of_states_mass_mₑ": 3.1, "effective_density_of_valence_states_at_300_K_per_cm3": 1.4e+20, "valence_top_at": "Γ", "distance_to_the_next_valence_band_eV": 0.24}, "ground_state": {"method": "r²SCAN", "program": "dft", "energy_above_hull_meV_per_atom": 17, "magnetic_order": "none"}, "run_times": {"this_property": ["r²SCAN single point with band energies (8 atoms, 4×4×4 k-mesh, bands at 48 k-points): 12 s on 4 vCPUs (AMD EPYC).", "r²SCAN single point with band energies, 5 runs (8 atoms, 4×4×4 k-mesh): from 9 s (bands at 209 k-points) to 26 s (bands at 291 k-points) on 16 vCPUs (AMD EPYC), summing to 85 s.", "BoltzTraP2, band interpolation and Boltzmann transport (8 atoms, 4 bands, 778 irreducible k-points): 18 s on 4 vCPUs (AMD EPYC).", "Together these used 25 vCPU-minutes."]}}